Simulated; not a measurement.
{"formula": "TaPd2Cu2", "space_group": "C2/m", "property": "Bader charges", "method": {"name": "r²SCAN, with Bader's analysis of the density", "program": "our DFT code", "known_error": "In our tests on over 100 crystals, our DFT code's and VASP's mean charges of an element differed by 0.01 e in the median, and by about 0.3 e at most, in perchlorates, where our DFT code's match a calculation with all the electrons."}, "notes": ["A Bader charge is not an oxidation state: in a salt it's usually smaller, and in an alloy it also counts how the atoms share the space.", "Our own script averages the atoms' charges, and gives any maximum of the density on a bond between two like atoms of a non-metal or metalloid to those atoms.", "Electrons between the atoms, as in an electride, count as an atom's unless the density has a maximum there.", "The values leave out spin–orbit coupling."], "structure": {"cell": {"a": 8.613, "b": 3.716, "c": 6.067, "beta": 133.84}, "sites": [["Ta", "2a", 0, 0, 0], ["Pd", "4i", 0.4057, 0, 0.2028], ["Cu", "4i", 0.1999, 0, 0.5917]], "relaxed_in": "r²SCAN", "starting_structure": "a calculated one from the Alexandria database"}, "values": {"mean_charges_e": {"Ta": 1.48, "Pd": -0.62, "Cu": -0.11}, "mean_basin_volumes_Å3": {"Ta": 13.2, "Pd": 16.3, "Cu": 12.1}}, "ground_state": {"method": "r²SCAN", "program": "our DFT code", "energy_above_hull_meV_per_atom": 24, "magnetic_order": "none"}, "run_times": {"this_property": ["Our DFT code, r²SCAN single point with Bader charges (5 atoms, 1,296 k-points): 33 s on 4 vCPUs (AMD EPYC)."]}}